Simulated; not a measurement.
{"formula": "Fe2AsP", "space_group": "Pmc2_1", "property": "electric field gradients and quadrupole couplings", "method": {"name": "r²SCAN", "program": "dft", "known_error": "In our tests on 74 crystals, none a known magnet or with a U, 83 quadrupole couplings lay typically 10% from the measured ones, but small ones can be far off, and in four salts with nearly degenerate d orbitals Fe's Mössbauer splittings were mostly 1.6 to 3 times too large."}, "notes": ["The gradients are for atoms at rest. Vzz is the tensor's principal value of largest size. A coupling is the size of eQVzz/h, for the isotope's tabulated quadrupole moment Q (Stone, IAEA, INDC(NDS)-0833, 2021). A site's number counts its element's sites in the structure's order.", "The gradients are those of the magnetic state, whose order, uneven filling of the orbitals or slight distortion can give a site a gradient or an asymmetry that the structure's symmetry forbids. Where it makes a site's atoms differ, the largest is given. An NQR line leaves out the hyperfine field of that order, which would split it.", "The remaining notes are on the crystal's structure and ground state.", "r²SCAN puts the magnetic metals Cr, Fe and Co too low in energy beside many of their compounds, so one that has been made can seem unstable, most of all where that element is among its competing phases.", "r²SCAN can give a metal moments that are too large, or that the real one lacks, and can choose the wrong order."], "caution": "Some of these results are doubtful; see the notes after them.", "structure": {"cell": {"a": 3.192, "b": 5.926, "c": 5.351}, "sites": [["Fe", "2a", 0, 0.0419, 0.0002], ["Fe", "2b", 0.5, 0.4442, 0], ["As", "2a", 0, 0.3214, 0.6936], ["P", "2b", 0.5, 0.1747, 0.2921]], "relaxed_in": "r²SCAN", "starting_structure": "a calculated one from the Materials Project"}, "values": {"sites": {"Fe1": {"Vzz_1e21_V_per_m2": -3.25, "asymmetry": 0.99}, "Fe2": {"Vzz_1e21_V_per_m2": 2.74, "asymmetry": 0.62}, "As": {"Vzz_1e21_V_per_m2": -8.94, "asymmetry": 0.16, "Vzz_axis": "at 16° to its shortest bond (to Fe)", "isotope": "75As", "quadrupole_coupling_size_MHz": 67.2, "highest_NQR_line_MHz": 33.7}, "P": {"Vzz_1e21_V_per_m2": -4.25, "asymmetry": 0.44}}}, "ground_state": {"method": "r²SCAN", "program": "dft", "energy_above_hull_meV_per_atom": 50, "magnetic_order": "antiferromagnetic"}, "notes_on_the_results": {"notes": ["By Löwdin's projections, As's p orbital along the axis of Vzz holds 1.29 electrons, and the two across it 1.17 each on average. These counts move charge from anions to cations, so they compare only between sites with like neighbours, and to about 0.03 electron. In our tests an imbalance of under 0.2 electron followed the gradient poorly.", "At Fe1, Fe2 and P, a coarser mesh of k-points may change the gradient by up to a quarter, or by 0.04 × 10²¹ V/m² where it is small.", "Where the asymmetry is near 1, Vzz's sign and axis say little."]}, "run_times": {"this_property": ["r²SCAN single point with electric field gradients, 2 runs (8 atoms, spin-polarised): 2.7 min (1,800 k-points) and 5.0 min (3,740 k-points) on 16 vCPUs (AMD EPYC).", "r²SCAN single point (8 atoms, 896 k-points, spin-polarised): 1.9 min on 16 vCPUs (AMD EPYC).", "Together these used 2.6 vCPU-hours."]}}